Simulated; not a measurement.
{"material": "amorphous Sb₅₁Ge₁₁Te₃₈", "family": "selector and phase-change alloys", "design": {"base": "Sb", "second": "Ge", "second_percent": 11, "third": "Te", "third_percent": 38, "fourth": null, "fourth_percent": 0}, "nominal_atomic_percent": {"Ge": 11.0, "Sb": 51.0, "Te": 38.0}, "method": "One cell of this glass, which learned potentials quenched from the melt and DFT then relaxed. One cell's values scatter about the glass's. The melts were cooled under a load, which was chosen to bring six trial glasses near their measured densities. So fast a quench leaves more disorder than a real glass has, and the composition may really crystallise or unmix. VASP then calculated the cells in r²SCAN+rVV10 at one k-point, without spin. A cell counts as relaxed if no force is over 0.15 eV/Å. A learned potential proposes how the ions follow a strain or a field, and directions in which it slides are pinned. That can leave one cell's modulus a fifth too high. The moduli are Voigt's averages, an upper bound. Neighbours are counted within 0.4 Å of the sum of their covalent radii but not across four-membered rings, and their means are over the atoms. The mean bond length averages each kind of bond's median. The formation energy is from the elements' crystals and molecules, whose runs had their own cutoff and k-meshes, with no correction. The electrons' responses are plain r²SCAN's. The spectrum is of independent electrons on a finer mesh, with the empty bands raised by HSE06's shift. Tauc's line is fitted where α is 100,000 to 400,000 per cm. The index is at 1550 nm, from that spectrum alone. The index leaves out the defects' absorption, below the Tauc gap or under 0.25 eV in r²SCAN. A nearly gapless cell's index can be a fifth from the others'.", "check_against_measurements": {"summary": "Against measurements on chalcogenide films and glasses, this method's mean error, and its root-mean-square error in a change, were: density 3% low and 4% (32 cases, and 1 with no value); Young's modulus 14% low and 20% (32 cases); index 7% high and 11% (18 cases); dielectric constant κ 4% high and 24% (8 cases, and 2 with no value); Tauc gap 22% low and 29% (27 cases). Over amorphous materials of all sorts, they were 1% high and 2% for 50 bond lengths, and 1% high and 13% for 53 coordination numbers. Between like materials the Tauc gap did no better than predicting no change. There were too few cases to judge dielectric constant κ. No formation energy or thermal conductivity was compared.", "properties": {"density": {"bar": "met", "least_change_taken_as_resolved": "10%"}, "Young's modulus": {"bar": "missed, with an error in a change of 20%, against a bar of 13% and 44% for predicting no change", "least_change_taken_as_resolved": "22%"}, "refractive index": {"bar": "missed, with an error in a change of 11%, against a bar of 3.5% and 22% for predicting no change", "least_change_taken_as_resolved": "13%"}, "mean bond length": {"bar": "missed, with an error in a change of 2.7% among films, against a bar of 2% and 22% for predicting no change", "least_change_taken_as_resolved": "4%"}, "mean coordination number": {"bar": "missed, with an error in a change of 13% (15% among films), against a bar of 10% and 69% for predicting no change", "least_change_taken_as_resolved": "17%"}}, "failed": {"Tauc gap, between like materials": "an error in a change of 29%, against a bar of 9% and 24% for predicting no change"}}, "atoms_in_the_cell": {"Ge": 11, "Sb": 50, "Te": 37}, "density_g_per_cm3": 6.041, "youngs_modulus_gpa": 29.988, "mean_coordination": 2.796, "mean_bond_length_angstrom": 2.843, "formation_energy_ev_per_atom": 0.057, "bulk_modulus_gpa": 19.516, "shear_modulus_gpa": 12.054, "failures": [], "structure_from_the_learned_potential": {"cubic_cell_side_angstrom": 14.583, "positions_angstrom": {"Ge": [[1.084, 3.747, 8.037], [13.202, 10.503, 2.487], [11.558, 10.327, 9.535], [7.314, 1.406, 5.5], [8.853, 6.791, 7.02], [2.52, 13.849, 9.979], [7.581, 3.453, 0.051], [6.906, 4.12, 9.336], [9.148, 3.518, 8.41], [7.307, 5.695, 11.263], [0.485, 0.35, 8.591]], "Sb": [[8.006, 8.999, 8.321], [4.956, 5.226, 7.868], [6.246, 0.516, 1.989], [8.268, 7.439, 13.693], [0.711, 7.426, 1.647], [10.058, 13.182, 1.108], [12.312, 3.226, 10.742], [11.739, 6.958, 11.989], [11.923, 0.768, 3.58], [13.122, 10.095, 14.408], [12.951, 13.077, 5.064], [13.302, 2.393, 8.194], [5.504, 1.813, 14.095], [0.074, 12.911, 13.433], [10.493, 11.126, 13.708], [5.742, 11.361, 9.653], [9.376, 4.818, 3.45], [11.748, 3.234, 0.315], [6.066, 9.302, 13.607], [9.724, 2.432, 6.028], [3.319, 6.613, 10.608], [12.615, 4.148, 5.898], [0.865, 11.68, 10.945], [10.854, 0.184, 7.57], [1.902, 7.454, 13.019], [4.293, 7.037, 0.058], [1.386, 3.015, 13.151], [6.104, 2.933, 3.637], [0.642, 11.202, 7.047], [10.151, 0.513, 13.473], [2.556, 14.493, 13.749], [6.4, 1.579, 10.052], [3.204, 8.753, 2.241], [1.669, 10.982, 0.432], [3.847, 13.963, 3.09], [14.184, 2.376, 4.269], [7.077, 5.081, 5.956], [3.631, 2.657, 7.443], [10.015, 1.548, 10.039], [12.967, 0.619, 0.838], [6.604, 7.551, 4.328], [4.072, 12.544, 0.671], [5.474, 12.109, 4.613], [8.352, 13.169, 7.632], [5.77, 0.45, 7.476], [11.981, 7.497, 0.248], [14.294, 7.472, 8.816], [0.409, 12.446, 3.045], [7.306, 14.466, 12.71], [1.762, 5.11, 3.088]], "Te": [[14.047, 1.244, 11.842], [12.14, 4.811, 2.747], [2.265, 10.865, 4.466], [3.383, 4.337, 0.951], [1.03, 4.79, 10.467], [10.684, 5.644, 8.511], [13.497, 12.806, 8.98], [2.895, 10.046, 12.612], [3.47, 2.659, 4.551], [12.524, 9.056, 7.288], [3.589, 1.86, 10.471], [9.004, 3.965, 12.488], [5.754, 8.684, 10.867], [2.009, 9.041, 8.355], [8.034, 13.663, 4.478], [3.104, 12.69, 7.63], [4.912, 4.812, 12.175], [5.708, 8.965, 6.634], [4.603, 12.953, 11.669], [8.33, 12.21, 10.467], [1.164, 1.498, 1.181], [9.638, 8.897, 1.162], [14.038, 4.857, 14.034], [7.365, 12.504, 0.295], [13.641, 9.109, 11.252], [9.747, 8.728, 11.069], [0.424, 5.724, 6.356], [13.787, 8.338, 3.818], [9.697, 7.583, 4.649], [11.048, 11.256, 3.705], [11.388, 13.207, 11.801], [6.475, 10.281, 2.725], [7.178, 5.812, 1.302], [0.898, 0.356, 5.895], [9.715, 10.746, 6.91], [9.147, 2.186, 1.758], [3.538, 6.938, 4.446]]}}, "structure_relaxed_by_dft": {"cubic_cell_side_angstrom": 14.722, "positions_angstrom": {"Ge": [[1.212, 3.996, 7.918], [13.358, 10.694, 2.34], [11.744, 10.468, 9.429], [7.311, 1.389, 5.683], [8.896, 6.893, 7.147], [2.644, 13.992, 10.035], [7.733, 3.455, 0.038], [6.947, 4.071, 9.505], [9.172, 3.601, 8.473], [7.342, 5.742, 11.358], [0.447, 0.342, 8.633]], "Sb": [[8.092, 9.221, 8.32], [4.954, 5.041, 8.001], [6.314, 0.609, 2.121], [8.339, 7.571, 13.754], [0.809, 7.55, 1.624], [10.39, 13.238, 1.166], [12.505, 3.328, 10.797], [11.905, 7.171, 12.07], [11.999, 0.693, 3.709], [13.281, 10.281, 14.394], [13.214, 13.225, 5.15], [13.59, 2.552, 8.269], [5.692, 1.756, 14.251], [0.148, 13.006, 13.576], [10.637, 11.236, 13.787], [5.813, 11.425, 9.686], [9.324, 4.606, 3.454], [11.901, 3.08, 0.326], [6.077, 9.423, 13.749], [9.783, 2.312, 6.19], [3.406, 6.588, 10.703], [12.529, 4.237, 6.105], [0.864, 11.958, 10.948], [10.955, 0.174, 7.838], [2.067, 7.486, 13.169], [4.467, 7.025, 0.054], [1.281, 3.128, 13.381], [6.069, 2.963, 3.814], [0.887, 11.103, 7.089], [10.046, 0.679, 13.307], [2.542, 0.015, 13.885], [6.555, 1.497, 10.269], [3.351, 8.766, 2.234], [1.828, 11.091, 0.376], [3.84, 14.173, 3.069], [14.104, 2.528, 4.366], [7.111, 5.144, 6.1], [3.641, 2.455, 7.556], [10.147, 1.708, 10.229], [13.108, 0.419, 1.031], [6.701, 7.505, 4.409], [4.124, 12.812, 0.579], [5.521, 12.365, 4.686], [8.49, 13.26, 7.821], [5.815, 0.409, 7.678], [12.188, 7.674, 0.222], [14.291, 7.472, 8.788], [0.446, 12.59, 3.065], [7.397, 14.402, 12.979], [1.71, 5.208, 3.145]], "Te": [[14.062, 1.338, 12.083], [12.044, 4.847, 2.613], [2.258, 10.919, 4.485], [3.358, 4.279, 1.062], [1.101, 4.886, 10.459], [10.656, 5.765, 8.741], [13.525, 12.905, 9.08], [2.929, 10.118, 12.627], [3.449, 2.572, 4.677], [12.551, 9.117, 7.254], [3.785, 1.925, 10.679], [9.172, 4.168, 12.662], [5.785, 8.831, 10.943], [2.057, 8.838, 8.388], [8.126, 13.822, 4.633], [3.101, 12.869, 7.594], [5.004, 4.767, 12.32], [5.829, 9.133, 6.629], [4.601, 12.978, 11.695], [8.416, 12.213, 10.567], [1.123, 1.585, 1.183], [9.749, 8.94, 1.083], [14.092, 4.962, 14.283], [7.655, 12.361, 0.626], [13.741, 9.274, 11.168], [9.77, 8.841, 11.4], [0.063, 5.994, 6.215], [13.847, 8.512, 3.706], [9.693, 7.57, 4.705], [11.08, 11.505, 3.443], [11.452, 13.352, 11.933], [6.699, 10.603, 2.8], [7.355, 5.729, 1.465], [0.762, 0.42, 5.879], [9.829, 10.938, 6.834], [9.292, 2.097, 1.717], [3.526, 6.984, 4.489]]}}, "run_times": ["melt and quench on a learned NEP in LAMMPS, and an anneal on PET-MAD-S 1.6, 6 runs (98 to 102 atoms): 684 to 1,430 s each on 4 vCPUs (AMD EPYC, Intel Xeon).", "r²SCAN+rVV10 relaxation in VASP, 6 runs (98 to 102 atoms): 721 to 1,728 s each on 16 vCPUs (AMD EPYC, Intel Xeon).", "a step, with no result, 4 runs: 133 to 11,882 s each on 16 vCPUs (AMD EPYC, Intel Xeon).", "r²SCAN+rVV10 elastic constants in VASP, 6 runs (98 to 102 atoms): 1,495 to 2,870 s each on 16 vCPUs (AMD EPYC, Intel Xeon).", "HSE06 levels in VASP, 4 runs (98 to 102 atoms): 164 to 251 s each on 16 vCPUs (AMD EPYC, Intel Xeon).", "r²SCAN optical spectrum in VASP, 4 runs (98 to 102 atoms): 452 to 679 s each on 16 vCPUs (AMD EPYC, Intel Xeon)."]}